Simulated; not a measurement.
{"formula": "C10H8MnN6O4S2", "space_group": "P-1", "property": "effective masses", "method": {"name": "r²SCAN+rVV10 without spin–orbit coupling or phonons, as the bare bands' conductivity masses, averaged over each edge's carriers at 300 K", "program": "The DFT code and BoltzTraP2 26.3.1", "known_error": "We have no test on magnets or on bands as narrow as its holes', whose masses depend strongly on the functional, and whose real carriers often hop as small polarons."}, "notes": ["A carrier's mass is the harmonic mean over directions.", "The distance to the next band is the least at one k-point, among the states within 0.1 eV of the edge.", "The moments are held in their order, which a real crystal may have lost at 300 K. Another order, even of nearly the same energy, can halve or double a heavy mass.", "The remaining notes are on the crystal's structure and ground state.", "Without a U, the gap in r²SCAN+rVV10 of a compound with moments on an open d shell can be several times too narrow.", "r²SCAN+rVV10 can choose the wrong magnetic order, or give one to a crystal that really has none."], "caution": "Some of these results are doubtful; see the notes after them.", "values": {"electron_mass_mₑ": 2.9, "electron_masses_by_direction_mₑ": {"at 17° from [1−1−1]": 1.9, "at 22° from b": 2.7, "at 15° from [101]": 7.3}, "electron_mass_within_layers_mₑ": 2.7, "electron_density_of_states_mass_mₑ": 3.5, "effective_density_of_conduction_states_at_300_K_per_cm3": 1.7e+20, "distance_to_the_next_conduction_band_of_its_spin_eV": 0.12, "hole_mass_mₑ": 20, "hole_masses_by_direction_mₑ": {"at 7° from c": 11, "at 20° from the normal to the bc plane": 28, "at 8° from the normal to the ac plane": 44}, "hole_mass_within_layers_mₑ": 17, "hole_density_of_states_mass_mₑ": 10, "effective_density_of_valence_states_at_300_K_per_cm3": 8.3e+20, "distance_to_the_next_valence_band_of_its_spin_eV": 0.27}, "structure": {"cell": {"a": 6.846, "b": 7.014, "c": 8.114, "alpha": 83.77, "beta": 67.2, "gamma": 75.21}, "sites": [["Mn", "1a", 0, 0, 0], ["C", "2i", 0.1562, 0.304, 0.6821], ["C", "2i", 0.1834, 0.9079, 0.5298], ["C", "2i", 0.1976, 0.0042, 0.3715], ["C", "2i", 0.3528, 0.5405, 0.9197], ["C", "2i", 0.4293, 0.3509, 0.9654], ["O", "2i", 0.0283, 0.177, 0.1865], ["O", "2i", 0.351, 0.8714, 0.9125], ["N", "2i", 0.0144, 0.0947, 0.3412], ["N", "2i", 0.0674, 0.2241, 0.8166], ["N", "2i", 0.4238, 0.6899, 0.9544], ["H", "2i", 0.2355, 0.5807, 0.8557], ["H", "2i", 0.3249, 0.8336, 0.5605], ["H", "2i", 0.3507, 0.0159, 0.266], ["H", "2i", 0.3739, 0.2279, 0.9445], ["S", "2i", 0.2802, 0.4119, 0.5006]], "relaxed_in": "r²SCAN+rVV10", "starting_structure": "a measured one from the Crystallography Open Database"}, "ground_state": {"method": "r²SCAN+rVV10", "program": "dft", "energy_above_hull_meV_per_atom": 455, "magnetic_order": "antiferromagnetic"}, "notes_on_the_results": {"notes": ["The gap of these bands, 1.04 eV, is well under HSE06's, 2.02, but HSE06 can overstate the gaps of such compounds, so either may be the nearer.", "The magnetic cell is twice as large as the crystal's primitive cell. That folds the bands, so the next band can be the same one, brought from another wavevector.", "The remaining notes are on the crystal's structure and ground state.", "Its volume ends 5% smaller than in the measured structure from which it began. The calculation leaves out thermal and zero-point expansion."]}, "run_times": {"this_property": ["r²SCAN+rVV10 single point with band energies, 5 runs (62 atoms, 60 k-points, spin-polarised): from 61 s (bands at 43 k-points) to 2.6 min (bands at 320 k-points) on 16 vCPUs (AMD EPYC), summing to 11 min.", "BoltzTraP2, band interpolation and Boltzmann transport (62 atoms, 12 bands, 467 irreducible k-points): 5 s on 4 vCPUs (AMD EPYC).", "Together these used 3.0 vCPU-hours."]}}